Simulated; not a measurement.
{"formula": "Ni2PtS4", "space_group": "Imma", "property": "band gap", "method": {"name": "HSE06, without phonons or spin–orbit coupling", "program": "dft", "known_error": "In our tests HSE06 and r²SCAN disagreed on which magnets are half-metals, as on Co₂MnSi and Co₂FeSi, and we have no test of one spin's gap against measurement."}, "notes": ["HSE06 exaggerates a metal's splitting of the spins, and can make a half-metal of one that really has no such gap, or no moments.", "The calculation keeps the crystal's symmetry, so it could miss a gap that needs orbitals or charges to order, or atoms to pair.", "The remaining notes are on the crystal's structure and ground state.", "Without a U, r²SCAN can turn an insulating sulfide or selenide with moments into a metal, as r²SCAN did GaV₄S₈ in our tests, though most such metals had no gap in HSE06 either.", "r²SCAN can give a metal moments that are too large, or that the real one lacks, and can choose the wrong order."], "structure": {"cell": {"a": 6.76, "b": 6.909, "c": 9.694}, "sites": [["Ni", "4c", 0.25, 0.25, 0.25], ["Ni", "4e", 0, 0.25, 0.6295], ["Pt", "4a", 0, 0, 0], ["S", "8h", 0, 0.0185, 0.2464], ["S", "8i", 0.2419, 0.25, 0.009]], "relaxed_in": "r²SCAN", "starting_structure": "a calculated one from the Alexandria database"}, "values": {"band_gap_eV": 0.0, "gap_of_one_spin_eV": 1.03, "sizes_of_the_largest_moments_within_atomic_spheres_μB": {"Ni": 1.34}}, "ground_state": {"method": "r²SCAN", "program": "dft", "energy_above_hull_meV_per_atom": 17, "band_gap_eV": 0.0, "band_gap_with_spin_orbit_eV": 0.0, "magnetic_order": "ferrimagnetic"}, "notes_on_the_results": {"notes": ["It is a half-metal in HSE06: the spin of the negative moments has a gap of 1.03 eV, with the Fermi level about 0.6 eV above the gap's lower edge.", "In r²SCAN it is a half-metal too."]}, "run_times": {"this_property": ["HSE06 single point with band energies, 2 runs (14 atoms, 4×4×4 k-mesh, bands at 6 k-points, spin-polarised): 89 s each on 16 vCPUs (AMD EPYC).", "PBEsol+U single point, 7 runs (14 atoms, 16 k-points, spin-polarised): 9 to 16 s each on 4 vCPUs (AMD EPYC), summing to 81 s.", "PBEsol+U search for the lowest filling of the orbitals (14 atoms, 16 k-points, spin-polarised, light settings): 20 s on 4 vCPUs (AMD EPYC).", "Together these used 54 vCPU-minutes."]}}